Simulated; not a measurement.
{"formula": "Na3MoN3", "space_group": "Cc", "property": "elastic stiffness", "method": {"name": "r²SCAN, from the stresses under strains of about 1% with the atoms relaxed, at 0 K", "program": "dft", "known_error": "In our tests of r²SCAN on semiconductors and insulators without moments, the bulk modulus was typically 6% from the measured one (167 crystals), and the shear modulus 4%, mostly too high (57)."}, "notes": ["The constants are the independent ones, in Voigt's notation, with x along a and y in the plane of a and b.", "The first three moduli are a polycrystal's, as Hill's means of Reuss's and Voigt's bounds, and they give the sound speeds and the Debye temperature. The hydrostatic bulk modulus is a single crystal's, in the limit of zero pressure. The minimum conductivity is Cahill's estimate of what vibrations alone would carry in the same solid fully disordered, at high temperature, and isn't the crystal's.", "An elastically stable crystal can still have unstable vibrations.", "The remaining notes are on the crystal's structure and ground state.", "The gap in r²SCAN is typically 20 to 30% too narrow, by our tests."], "structure": {"cell": {"a": 13.651, "b": 10.923, "c": 6.331, "beta": 116.82}, "sites": [["Na", "4a", 0, 0.0166, 0], ["Na", "4a", 0.0179, 0.4788, 0.432], ["Na", "4a", 0.1467, 0.2359, 0.5335], ["Na", "4a", 0.2569, 0.4788, 0.259], ["Na", "4a", 0.2661, 0.036, 0.9712], ["Na", "4a", 0.3858, 0.2897, 0.0401], ["Mo", "4a", 0.1285, 0.2599, 0.9912], ["Mo", "4a", 0.381, 0.2377, 0.5653], ["N", "4a", 0.0292, 0.3037, 0.1198], ["N", "4a", 0.0817, 0.13, 0.7957], ["N", "4a", 0.1381, 0.389, 0.8252], ["N", "4a", 0.2746, 0.2226, 0.2387], ["N", "4a", 0.3441, 0.1342, 0.7401], ["N", "4a", 0.3769, 0.3924, 0.6617]], "relaxed_in": "r²SCAN", "starting_structure": "a calculated one from the Materials Project"}, "values": {"bulk_modulus_GPa": 57.8, "shear_modulus_GPa": 29.6, "young_modulus_GPa": 75.8, "poisson_ratio": 0.28, "elastically_stable": true, "elastic_constants_GPa": {"C11": 87.0, "C12": 49.8, "C13": 34.9, "C22": 83.6, "C23": 30.3, "C33": 121, "C44": 32.4, "C55": 29.0, "C66": 36.4, "C15": -7.6, "C25": 2.2, "C35": 3.5, "C46": 4.9}, "density_g_per_cm3": 3.26, "hydrostatic_bulk_modulus_GPa": 57.6, "bulk_modulus_bounds_GPa": [57.6, 58.0], "shear_modulus_bounds_GPa": [27.8, 31.4], "universal_anisotropy_index": 0.65, "bulk_over_shear_modulus": 1.95, "young_moduli_along_x_y_z_GPa": [51.8, 52.8, 104], "linear_compressibilities_along_x_y_z_per_TPa": [5.67, 6.8, 4.9], "longitudinal_sound_speed_km_per_s": 5.46, "transverse_sound_speed_km_per_s": 3.01, "mean_sound_speed_km_per_s": 3.35, "debye_temperature_K": 404, "minimum_lattice_thermal_conductivity_W_per_m_K": 1.0}, "ground_state": {"method": "r²SCAN", "program": "dft", "energy_above_hull_meV_per_atom": 0, "magnetic_order": "none"}, "run_times": {"this_property": ["r²SCAN relaxation in a fixed cell for the elastic constants, 9 runs (28 atoms, 45 k-points): from 20 s (3 steps) to 48 s (5 steps) on 16 vCPUs (AMD EPYC), summing to 5.5 min."]}}